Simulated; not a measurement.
{"formula": "Ba2Sr3Al6", "space_group": "P-6m2", "property": "magnetic moments under pressure", "method": {"name": "r²SCAN, from cells of slightly less and more volume with the shape and atoms relaxed, at 0 K", "program": "dft", "known_error": "In our tests of r²SCAN on three strongly magnetic metals, the net moment's fall with pressure was within 12% of the measured one in two of them, but three times too small in YFe₂, and in 29 crystals whose d ln m/d ln V was 1 or more, another meta-GGA found no magnetic order in half, and typically differed by a factor of two in the rest."}, "caution": "The crystal's structure or ground state is in some doubt; see the notes after the results.", "structure": {"cell": {"a": 5.918, "c": 10.997}, "sites": [["Ba", "2g", 0, 0, 0.1961], ["Sr", "1c", "1/3", "2/3", 0], ["Sr", "2i", "2/3", "1/3", 0.3289], ["Al", "1e", "2/3", "1/3", 0], ["Al", "2h", "1/3", "2/3", 0.3143], ["Al", "3k", 0.1595, 0.8405, 0.5]], "relaxed_in": "r²SCAN", "starting_structure": "a calculated one from the Open Quantum Materials Database"}, "values": {"log_moment_slope_with_log_volume": null, "hydrostatic_bulk_modulus_GPa": 33.4}, "ground_state": {"method": "r²SCAN", "program": "dft", "energy_above_hull_meV_per_atom": 17, "magnetic_order": "ferromagnetic", "kind_of_order_is_decided_in_this_method": false}, "notes_on_the_results": {"notes": ["With 2% less and more volume (steps of 0.02 in ln V), and the shape and atoms relaxed, in the same magnetic order, the pressure changes by +0.69 and −0.64 GPa, which is a bulk modulus of 33.4 GPa. Each 1% of volume changes a by 0.32% and c by 0.35%.", "The moments are too weak for a slope, at 0.021 μB per atom. From the squeezed cell to the stretched one, the integral of the spin density's size is 0.016, 0.021 and 0.026 μB per atom.", "The remaining notes are on the crystal's structure and ground state.", "The magnetic order is undecided, since the lowest states are too close to rank with confidence. DFT often gives a metal weak moments that the real one lacks, so this one's may not be real."]}, "run_times": {"this_property": ["r²SCAN relaxation in a fixed cell, 5 runs (11 atoms, 405 k-points, spin-polarised): from 37 s (3 steps) to 1.7 min (4 steps) on 16 vCPUs (AMD EPYC), summing to 4.6 min."]}}